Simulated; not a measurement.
{"formula": "MoCo2Ru", "space_group": "Pmm2", "property": "altermagnetism and spin splitting", "method": {"name": "r²SCAN", "program": "dft", "known_error": "Its classing of a given order agreed with a second analysis for all 137 antiferromagnets in our tests, so it is as sure as the calculated order and structure."}, "notes": ["The remaining notes are on the crystal's structure and ground state.", "r²SCAN puts the magnetic metals Cr, Fe and Co too low in energy beside many of their compounds, so one that has been made can seem unstable, most of all where that element is among its competing phases.", "r²SCAN can give a metal moments that are too large, or that the real one lacks, and can choose the wrong order."], "structure": {"cell": {"a": 2.678, "b": 4.192, "c": 4.465}, "sites": [["Mo", "1a", 0, 0, 0], ["Co", "1c", 0.5, 0, 0.4989], ["Co", "1d", 0.5, 0.5, 0.1673], ["Ru", "1b", 0, 0.5, 0.6463]], "relaxed_in": "r²SCAN", "starting_structure": "a calculated one from the Alexandria database"}, "values": {"is_altermagnet": false, "largest_spin_moment_within_a_sphere_μB": 1.46}, "ground_state": {"method": "r²SCAN", "program": "dft", "energy_above_hull_meV_per_atom": 138, "magnetic_order": "antiferromagnetic"}, "notes_on_the_results": {"notes": ["In the calculated order, spins are opposed in all of the Co1–Co2 pairs at 2.57 Å and in all of the Co1–Co1 pairs at 2.68 Å. An element's sites are numbered as they come in the structure. The real crystal's pattern can be another.", "It isn't an altermagnet, since a translation takes one spin's atoms to the other's, which makes the two spins' bands the same at every k-point. None of the orders that were searched is one."]}}